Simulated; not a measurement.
{"formula": "Sc2Pd6B", "space_group": "P4/mmm", "property": "electric field gradients and quadrupole couplings", "method": {"name": "r²SCAN", "program": "our DFT code", "known_error": "In our tests on 74 crystals, 83 quadrupole couplings of various elements lay typically 10% from the measured ones, and within 25% four times in five, though small ones can be far off."}, "notes": ["The gradients are for atoms at rest. Vzz is the tensor's principal value of largest size. A coupling is the size of eQVzz/h, for the isotope's tabulated quadrupole moment Q (Stone, IAEA, INDC(NDS)-0833, 2021). A site's number counts its element's sites in the structure's order."], "caution": "Some of these results are doubtful; see the notes after them.", "structure": {"cell": {"a": 4.175, "c": 7.799}, "sites": [["Sc", "2g", 0, 0, 0.2624], ["Pd", "2e", 0, 0.5, 0.5], ["Pd", "2f", 0, 0.5, 0], ["Pd", "2h", 0.5, 0.5, 0.2629], ["B", "1c", 0.5, 0.5, 0]], "relaxed_in": "r²SCAN", "starting_structure": "a calculated one, made by putting other elements into a structure from the Materials Project or the Crystallography Open Database and relaxing it with the learned potential PET-OMat"}, "values": {"sites": {"Sc": {"Vzz_1e21_V_per_m2": 0.54, "asymmetry": 0.0, "isotope": "45Sc", "quadrupole_coupling_size_MHz": 2.85, "highest_NQR_line_MHz": 0.61}, "Pd1": {"Vzz_1e21_V_per_m2": -9.71, "asymmetry": 0.53, "isotope": "105Pd", "quadrupole_coupling_size_MHz": 155, "highest_NQR_line_MHz": 44.3}, "Pd2": {"Vzz_1e21_V_per_m2": -8.22, "asymmetry": 0.1, "isotope": "105Pd", "quadrupole_coupling_size_MHz": 131, "highest_NQR_line_MHz": 39.3}, "Pd3": {"Vzz_1e21_V_per_m2": -0.92, "asymmetry": 0.0, "isotope": "105Pd", "quadrupole_coupling_size_MHz": 14.6, "highest_NQR_line_MHz": 4.39}, "B": {"Vzz_1e21_V_per_m2": -0.01}}}, "ground_state": {"method": "r²SCAN", "program": "our DFT code", "energy_above_hull_meV_per_atom": 50, "magnetic_order": "none"}, "notes_on_the_results": {"notes": ["By Löwdin's projections, B's p orbital along the axis of Vzz holds 0.86 electrons, and the two across it 0.92 each on average. These counts move charge from anions to cations, so they compare only between sites with like neighbours, and to about 0.03 electron. In our tests an imbalance of under 0.2 electron followed the gradient poorly.", "The gradient at Pd1, Pd2 and Pd3 is what is left of large parts that cancel. In our repeats of gradients over 0.3 × 10²¹ V/m² that passed our other checks, our DFT code's and VASP's sizes differed by over a quarter at 3 of 36 sites of Pd and 12 of 55 of Pt.", "At Sc, Pd1, Pd2 and Pd3, a coarser mesh of k-points may change the gradient by up to a quarter, or by 0.04 × 10²¹ V/m² where it is small.", "At B the asymmetry comes out as 0.00, with Vzz along c (towards a neighbouring Pd), and 11B's coupling and highest NQR line as 0.011 and 0.006 MHz. Only Vzz is given as a value, and it shows only that the gradient is near zero, since in a metal so small a one may be mostly the k-mesh's noise.", "The remaining notes are on the crystal's structure and ground state.", "The crystal lies 50 meV per atom above another structure of this formula, one from Alexandria in space group Fm-3m."]}, "run_times": {"this_property": ["Our DFT code, r²SCAN single point with electric field gradients (9 atoms, 2,800 k-points): 25 s on 16 vCPUs (Intel Xeon).", "Our DFT code, r²SCAN single point with electric field gradients (9 atoms, 1,352 k-points): 42 s on 4 vCPUs (Intel Xeon).", "Our DFT code, r²SCAN single point (9 atoms, 648 k-points): 44 s on 4 vCPUs (Intel Xeon).", "Together these used 12 vCPU-minutes."]}}